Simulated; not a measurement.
{"series": "Zr(MeCp)* → Zr* + (MeCp)* (MeCp is methylcyclopentadienyl, C6H7), on the clean faces of conductors", "what_changes": "the face", "about": "These values are gathered from the members' own records, and the series may have further members that aren't given here. A pair of members is compared in the methods that have both. The methods disagree on it if two put it in opposite orders, each by more than any stated margin, and it's otherwise too close to tell if one is within that margin. Signs are counted likewise. A percentage is null where the mean size is within the margin. Agreement between methods doesn't show that they're right.", "quantities": [{"quantity": "the reaction's energy, in eV", "methods_and_checks": ["Plane-wave PAW DFT. rev-vdW-DF2 made the structures and vibrations, from starts that learned potentials proposed, and r²SCAN+rVV10, optB88-vdW and RPBE are single points on those structures. optB88-vdW is close kin to rev-vdW-DF2, so their agreement shows little, and RPBE has no dispersion, so it binds large fragments too weakly. A star marks what is adsorbed. Each fragment is alone in its cell on a clean face, where a film that grows is crowded and rough. Energies are electronic, with no zero-point energy unless they say so. Against 9 binding energies of H, O and small molecules on Ru, Rh and Ir, derived from measurements, the mean absolute error was 0.33 eV (29% of the mean size) in rev-vdW-DF2, 0.49 (43%) in r²SCAN+rVV10, 0.33 (29%) in optB88-vdW and 0.29 (25%) in RPBE. In rev-vdW-DF2, all of them were too strong. RPBE's error is mostly that of NH₃ and two alkanes, which it binds too weakly or not at all. In rev-vdW-DF2, 7 differences between them of over 0.2 eV (0.61 on average) were 25% off, and 100% had the right sign. So rev-vdW-DF2 missed our pass mark (0.2 eV and 25%, with differences under 50% off and 85% right in sign). Trends between faces are barely tested. No measured case had a halogen, a precursor or a large ligand, or was on Mo or a compound. In all 26 whole reactions that were checked against tabulated enthalpies (of metal halides, carbonyls and RuO₄), all four methods put the way from the gaseous precursor to the film too far uphill, by a mean 1.6 to 1.9 eV a molecule (47% to 57% of the mean size). Their spread doesn't show this error, and how it's shared among the steps is unknown."], "members": [{"member": "D0₂₃-ZrAl₃(110)", "rev-vdW-DF2": 1.95, "r²SCAN+rVV10": 2.03, "optB88-vdW": 1.94, "RPBE": 2.0}, {"member": "ZrSi₂(021)", "rev-vdW-DF2": 1.82, "r²SCAN+rVV10": 1.9, "optB88-vdW": 1.85, "RPBE": 2.1}], "agreement": {"margin": 0.05, "all methods but RPBE": {"on_each_member's_sign": {"agree": 2, "disagree": 0}, "on_each_pair's_order": {"agree": 1, "disagree": 0}}, "all methods": {"on_each_member's_sign": {"agree": 2, "disagree": 0}, "on_each_pair's_order": {"agree": 0, "disagree": 1}}, "r²SCAN+rVV10 against rev-vdW-DF2": {"on_each_member's_sign": {"agree": 2, "disagree": 0}, "on_each_pair's_order": {"agree": 1, "disagree": 0}, "mean_difference": 0.08, "mean_absolute_difference_as_percent_of_the_mean_size": 4.2, "mean_absolute_difference_in_changes_between_members_as_percent_of_their_mean_size": 0.0}, "optB88-vdW against rev-vdW-DF2": {"on_each_member's_sign": {"agree": 2, "disagree": 0}, "on_each_pair's_order": {"agree": 1, "disagree": 0}, "mean_difference": 0.01, "mean_absolute_difference_as_percent_of_the_mean_size": 1.1, "mean_absolute_difference_in_changes_between_members_as_percent_of_their_mean_size": 30.8}, "RPBE against rev-vdW-DF2": {"on_each_member's_sign": {"agree": 2, "disagree": 0}, "on_each_pair's_order": {"agree": 0, "disagree": 1}, "mean_difference": 0.165, "mean_absolute_difference_as_percent_of_the_mean_size": 8.8, "mean_absolute_difference_in_changes_between_members_as_percent_of_their_mean_size": 176.9}}}]}